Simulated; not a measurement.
{"step": "Hf(NH3)Br3* → HfBr3* + NH3*", "face": "HfN(100)", "about": "Part of a network of reactions for the thermal atomic layer deposition of HfN on itself. The slab was cut from the crystal at rev-vdW-DF2's lattice (a = 4.529 Å), and is 6.9 Å thick, with its lowest 50% of atoms held and Hf and N outermost. In rev-vdW-DF2 it had the lowest surface energy of 6 endings with the film's own formula, of 6 low-index faces that aren't polar, each in its smallest cell. In rev-vdW-DF2's tests of this slab with Cl, CO and an adatom, a finer k-mesh than the energies' moved an energy of adsorption by up to 0.02 eV (1.1%), a wider cell (where the site was the same) by 0.01 eV (0.6%), and more held layers by 0.07 eV (3.0%), where the percentages are of those energies' mean size. Its low work function can bring the program's warning of density in the vacuum, but 7.5 Å more vacuum moved the energies of NH₃, NH₂ and Br by at most 0.001 eV (0.1% of their binding). Vibrations are taken on a rigid slab, so by the reduced mass the stretch of a bond to one of its N, other than H's, can be a quarter or more too low.", "method": "Plane-wave PAW DFT in our DFT code. rev-vdW-DF2 made the structures and vibrations, from starts that learned potentials proposed, and r²SCAN+rVV10, optB88-vdW and RPBE are single points on those structures. optB88-vdW is close kin to rev-vdW-DF2, so their agreement shows little, and RPBE has no dispersion, so it binds large fragments too weakly. A star marks what is adsorbed. Each fragment is alone in its cell on a clean face, where a film that grows is crowded and rough. Energies are electronic, with no zero-point energy unless they say so. The slab is Hf40N40, with its lowest 40 atoms held, in a cell of 1.03 nm² by 25 Å, with a dipole correction. Its k-mesh is 2×2 shifted for structures and 3×3 for energies, which are extrapolated from a Gaussian smearing of 0.2 eV. Each energy had a search for lower electronic states. rev-vdW-DF2's also tested for a magnet, and the other methods have spin only where it found one. Wavenumbers are with the slab held still, so by the reduced mass the stretch of a bond to one of its atoms is too low, by up to about half where that atom is much the lighter. Reactants and products are each at their lowest found, and apart, from runs that aren't among those timed here. Atoms count as bonded within 1.22 times the sum of their covalent radii plus 0.1 Å, and hollows of different stacking aren't told apart.", "search": "The learned potential PET-MAD began 18 scans and 40 guesses with the bonds half made, and refined the lowest, which it also tried at 24 other places. Another learned potential climbed from 32 copies of the lowest tops. DFT tried 2 of the lowest paths, and a lower one may exist. Moves between sites and conformers are taken to be faster than the step. One calculator jumped between all these structures, which is the likely cause of any warning on its trajectory's energy.", "known_errors": ["Against 15 barriers of small molecules on Ru, Rh, Ir and NiAl, derived from measurements (three are those of functionals that match molecular beams, one of them RPBE), the mean absolute error was 0.41 eV (46% of the mean size) in rev-vdW-DF2, 0.50 (55%) in r²SCAN+rVV10, 0.35 (39%) in optB88-vdW and 0.16 (18%) in RPBE. On average rev-vdW-DF2 put the 7 from the gas 0.56 eV (77%) too low, the 5 splittings on the surface 0.29 eV (31%) too low and the 3 recombinations 0.28 eV (22%) too high. In rev-vdW-DF2, 29 differences between them of over 0.2 eV (0.87 on average) were 58% off, and 86% had the right sign. So rev-vdW-DF2 missed our pass mark (0.2 eV and 25%, with differences under 50% off and 85% right in sign). RPBE met it. Trends between faces are barely tested. No measured case had a halogen, a precursor or a large ligand, or was on Mo or a silicide.", "In all 26 whole reactions that were checked against tabulated enthalpies (of metal halides, carbonyls and RuO₄), all four methods put the way from the gaseous precursor to the film too far uphill, by a mean 1.6 to 1.9 eV a molecule (47% to 57% of the mean size). Their spread doesn't show this error, and how it's shared among the steps is unknown.", "A random 162 steps were searched again on PET-MAD alone, about three times as hard and from another seed. In rev-vdW-DF2 its top was over 0.1 eV lower (about 14% of a typical barrier) in 24, and that much higher in 11. Only 10 of the lower ones were converged saddles that lead to the products, and those were at most 0.5 eV lower.", "As a test of the program alone, VASP made r²SCAN+rVV10 single points on the same structures for 1099 steps of smaller fragments without spin. Its barriers differed from our DFT code's by a mean 0.004 eV (0.6% of their mean size), and by at most 0.03."], "outcome": "The top is a saddle that was converged on DFT's forces, with a negative curvature along its mode. DFT relaxations from its two sides gave the structures before and after it. Those could stop at 0.05 eV/Å, so either may be a shelf and no true minimum.", "top_above_the_reactants_eV": {"rev-vdW-DF2": 0.75, "r²SCAN+rVV10": 0.71, "optB88-vdW": 0.73, "RPBE": 0.81, "range": "0.10 eV, 13% of their mean size (0.04 eV without RPBE)"}, "reaction_energy_eV": {"rev-vdW-DF2": 0.11, "r²SCAN+rVV10": 0.04, "optB88-vdW": 0.11, "RPBE": 0.16, "range": "0.12 eV, 114% of their mean size (0.07 eV without RPBE)", "signs": "agree"}, "rates": {"about": "By transition-state theory, at kT/h over the highest in free energy of the top and the two sides, with no tunnelling, diffusion or count of equivalent paths. Where two fragments meet, a constant is per site, and is to be multiplied by both coverages. The adsorbate's atoms vibrate harmonically on a rigid slab, with imaginary modes and those under 50 cm⁻¹ raised to that, which understates the entropy of what is loosely bound.", "°C": [200, 300, 400], "forward": {"rev-vdW-DF2_zero_point_change_to_the_top_eV": -0.05, "rev-vdW-DF2_prefactor_over_the_top_at_300_°C_per_s": "4.8e+12", "log10_rate_constant_per_s": {"rev-vdW-DF2": [5.2, 6.5, 7.5], "r²SCAN+rVV10": [5.6, 6.9, 7.8], "optB88-vdW": [5.3, 6.7, 7.6], "RPBE": [4.5, 5.9, 7.0], "range": [1.1, 1.0, 0.8], "range_without_RPBE": [0.4, 0.4, 0.3]}}, "backward": {"rev-vdW-DF2_zero_point_change_to_the_top_eV": -0.04, "rev-vdW-DF2_prefactor_over_the_top_at_300_°C_per_s": "2.5e+12", "log10_rate_constant_per_s": {"rev-vdW-DF2": [6.0, 7.1, 7.9], "r²SCAN+rVV10": [5.7, 6.9, 7.7], "optB88-vdW": [6.1, 7.2, 8.0], "RPBE": [5.8, 7.0, 7.8], "range": [0.4, 0.3, 0.3], "range_without_RPBE": [0.4, 0.3, 0.3]}}}, "in_rev-vdW-DF2": {"apart": {"Hf(NH3)Br3*": "Hf to 4 Hf and 1 N; Br to 1 Hf (×3)", "HfBr3*": "Hf to 4 Hf and 1 N; Br to 1 Hf (×3)", "NH3*": "N to 1 Hf"}, "along_the_path": {"before": {"eV_against_the_top_on_the_structures_mesh": -0.48, "parting_Hf1–N5_Å": 2.43, "bonded": "Hf to 4 Hf and 1 N; Br to 1 Hf (×3); N to 1 Hf"}, "top": {"eV_against_the_top_on_the_structures_mesh": 0.0, "parting_Hf1–N5_Å": 3.71, "bonded": "Hf to 4 Hf and 1 N; Br to 1 Hf (×3); N to 1 Hf"}, "after": {"eV_against_the_top_on_the_structures_mesh": -0.94, "parting_Hf1–N5_Å": 4.72, "bonded": "Hf to 4 Hf and 1 N; Br to 1 Hf (×3); N to 1 Hf"}}, "at_the_top": {"bonds_to_the_slab_Å": {"Hf1–N(s)": [2.1], "Hf1–Hf(s)": [3.04, 3.13, 3.15, 3.21], "Br2–Hf(s)": [2.81], "Br3–Hf(s)": [2.8], "Br4–Hf(s)": [2.79], "N5–Hf(s)": [2.77]}, "own_bonds_Å": {"Hf1–Br2": 2.64, "Hf1–Br3": 2.72, "Hf1–Br4": 2.63, "N5–H6": 1.03, "N5–H7": 1.03, "N5–H8": 1.03}, "bader_charge_e": -0.73, "bader_charges_e": {"Hf1": 1.36, "Br2": -0.68, "Br3": -0.68, "Br4": -0.68, "N5": -1.1, "H6": 0.33, "H7": 0.35, "H8": 0.37}, "work_function_eV": {"clean": 2.87, "with_it": 3.34}, "d_band_centre_of_the_bonded_atoms_when_clean_eV": 1.44, "moment_of_the_cell_μB": 0.74, "largest_move_of_a_slab_atom_Å": 0.21, "wavenumbers_cm-1": "187i 42 48 55 66 79 98 104 108 110 132 141 151 167 176 196 334 450 1132 1553 1577 3211 3344 3397", "structure_Å": "Hf1 0.00 0.00 2.09; Br2 -1.28 -2.21 2.77; Br3 2.37 -1.15 2.76; Br4 0.98 2.35 2.75; N5 -3.64 0.65 2.41; H6 -4.63 0.82 2.67; H7 -3.09 1.37 2.89; H8 -3.35 -0.25 2.82; Hf(s) -2.24 1.04 0.05; Hf(s) -1.14 -2.02 -0.03; Hf(s) 0.91 2.10 -0.03; Hf(s) 1.97 -1.00 -0.01; N(s) -0.12 0.05 -0.01"}}, "notes_on_the_results": {"doubts": ["The minimum just after the top lies 0.28 eV below the products apart, so the way back from there is that much higher."]}, "run_times": ["a search for a fragment's poses with the learned potential PET-MAD (88 atoms): 472 s on 16 vCPUs (AMD EPYC).", "a search for a step's saddles with the learned potential PET-MAD (88 atoms): 1,702 s on 16 vCPUs (Intel Xeon).", "rev-vdW-DF2 search for a saddle and its ends in our DFT code, with the learned potential PET-MAD choosing the steps (88 atoms): 4,782 s on 16 vCPUs (Intel Xeon).", "rev-vdW-DF2 relaxation of a slab in our DFT code (80 atoms): 41 s on 16 vCPUs (AMD EPYC).", "rev-vdW-DF2 single point on a slab in our DFT code, with a search for lower electronic states, 3 runs (80 to 88 atoms): 50 to 641 s each on 16 vCPUs (AMD EPYC, Intel Xeon).", "r²SCAN+rVV10 single point on a slab in our DFT code, with a search for lower electronic states, 2 runs (80 to 88 atoms): 185 to 1,016 s each on 16 vCPUs (AMD EPYC).", "optB88-vdW single point on a slab in our DFT code, with a search for lower electronic states, 2 runs (80 to 88 atoms): 68 to 681 s each on 16 vCPUs (AMD EPYC).", "RPBE single point on a slab in our DFT code, with a search for lower electronic states, 2 runs (80 to 88 atoms): 60 to 917 s each on 16 vCPUs (AMD EPYC, Intel Xeon).", "searches for saddles and their ends with a learned potential, and not DFT (88 atoms): 35 s on one shared H100.", "rev-vdW-DF2 force constants of an adsorbate by finite differences in our DFT code, 2 runs (88 atoms): 927 to 1,366 s each on 16 vCPUs (AMD EPYC, Intel Xeon)."]}